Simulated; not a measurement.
{"formula": "FeAgZn", "space_group": "P4/nmm", "property": "altermagnetism and spin splitting", "method": {"name": "r²SCAN", "program": "dft", "known_error": "Its classing of a given order agreed with a second analysis for all 137 antiferromagnets in our tests, so it is as sure as the calculated order and structure."}, "notes": ["The remaining notes are on the crystal's structure and ground state.", "r²SCAN puts the magnetic metals Cr, Fe and Co too low in energy beside many of their compounds, so one that has been made can seem unstable, most of all where that element is among its competing phases.", "r²SCAN can give a metal moments that are too large, or that the real one lacks, and can choose the wrong order."], "structure": {"origin_choice": 2, "cell": {"a": 3, "c": 9.52}, "sites": [["Fe", "2c", 0.25, 0.25, 0.0626], ["Ag", "2c", 0.25, 0.25, 0.395], ["Zn", "2c", 0.25, 0.25, 0.783]], "relaxed_in": "r²SCAN", "starting_structure": "a calculated one from the Alexandria database"}, "values": {"is_altermagnet": false, "largest_spin_moment_within_a_sphere_μB": 2.76}, "ground_state": {"method": "r²SCAN", "program": "dft", "energy_above_hull_meV_per_atom": 51, "magnetic_order": "antiferromagnetic"}, "notes_on_the_results": {"notes": ["In the calculated order, spins are parallel out to 8.49 Å, and opposed in all of the Fe–Fe pairs at 8.59 Å and in none at 8.83 Å. The real crystal's pattern can be another.", "It isn't an altermagnet, since a translation takes one spin's atoms to the other's, which makes the two spins' bands the same at every k-point. None of the orders that were searched is one."]}}